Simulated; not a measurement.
{"property": "binding of a point defect to a dislocation", "host": "GaP", "host_structure": "zinc-blende", "dislocation": "perfect screw dislocation", "burgers_vector": "1/2⟨110⟩, 3.86 Å long", "line": "⟨110⟩", "form": "glide set, reconstructed with a double period, which in r²SCAN lies 0.04 eV/Å above the lowest form found", "defect": "Mg in place of Ga", "series": ["Substitutes for Ga, and its vacancy, at the perfect screw dislocation (glide set) in GaP, by defect", "Mg in place of Ga at the dislocations of GaP, by dislocation"], "definition": "The defect's energy in the perfect crystal less that at its best place found at the core, each over the same cell without it, so that a positive value means attraction. The defect is defined by the atoms added and removed, and may take any shape. The main value has the Fermi level at the middle of each method's own gap, and on each side the charge that HSE06 makes stable there, among those found. The cores' own bands keep their filling.", "cell": "A periodic cell of 576 atoms, 15.4 Å long along the line, has two straight dislocations of opposite sign. Each lies 19 Å from the nearest other, and the cell was strained to cancel its mean stress, except along the line. They were begun undissociated, and the cell is too small for widely split partials. One dislocation takes the defect.", "method": "Plane-wave PAW DFT in our DFT code, at 0 K, with no vibrations or spin–orbit coupling. Every run has a cutoff of 330 eV (the middle of its fade, and below the program's default for many elements) and Gaussian smearing of 0.01 eV. r²SCAN relaxed the structures, at its own lattice. The values in HSE06 and a dielectric-dependent r²SCAN hybrid (10.7% exact exchange, which is 1/ε∞ in r²SCAN) are single points on those. Each supercell's energy follows our DFT code's search for lower electronic states, magnetic ones included. The reference is a perfect supercell of 576 atoms with the same length along the line. Forces are under 0.02 eV/Å, at the k-point (¼, ¼, ¼). Charged cells have Kumagai and Oba's correction, with r²SCAN's static permittivity (a mean of 11.4), and the two cells are aligned by the potential at the atoms farthest from the cores. A charge counts only where our own test finds its carriers bound to the defect, and not spread through the cell or along a core. A carrier that only a hybrid's own relaxation would trap is missed.", "search": "At the core the learned potential PET-MAD made 63 relaxations, from unlike sites and from random leaps. At each charge of the main search another learned potential relaxed 43 starts. DFT relaxed 26 structures: the lowest of those and some sites picked for their strain or bonding, and at other charges its own lowest and some with a bond opened. The perfect crystal was searched likewise, with 3 in DFT.", "known_errors": "This kind of calculation missed its small check against measurements. In Si, r²SCAN binds neutral O 44% and neutral B 90% more strongly than measured, and neutral Au 53% more weakly, though measurements average over sites. A weaker check of sites, mostly against images of nitride alloys, passed with 9 of 10: in eight cases in GaN, AlN and diamond (four from one experiment) r²SCAN puts the solute on the observed side of the core, as its size alone would, and in GaN it picks the dislocation that gathers more Al, but not the one that gathers more Mg. Binding energies in other hosts, and the charge levels, are unchecked. In 15 repeats, a cell with 1.8 times the atoms changed r²SCAN's binding by 0.025 eV (3%) on average, and by up to 0.08 eV (20%) for a charged dopant in GaAs. In 5, a longer line changed it by 0.016 eV (1%) on average. In 29 random cases, two searches from different seeds, one twice as wide and neither with exchanges of atoms, gave main values within 0.05 eV in 25. For a vacancy and an interstitial in SiC they differed by 0.6 and 0.7 eV (19 and 66%). In 6 cases the energy at some charge differed by over 0.1 eV, so the other charges and the levels are less sure. On 67 bindings in 14 semiconductors, r²SCAN in VASP differed by 0.024 eV (2%) on average, and at most by 0.18 eV (43%), for Cu in InP. That leaves out five in which VASP ended in another spin state, and those in which it gave no value. In 58 tests of r²SCAN, PBEsol and RPBE on small cells, these settings gave forces within 0.5% of those at 600 eV with the default cores.", "charge": {"at_the_core": -1, "in_the_perfect_crystal": -1}, "binding_energy_eV": {"r²SCAN": 0.64, "HSE06": 0.66, "dielectric-dependent r²SCAN hybrid": 0.66}, "agreement": "All find attraction. They span 0.02 eV, or 3% of their mean size.", "by_charge": {"+3": {"r²SCAN at the core": "4 P at 2.44–2.62 Å, 0.0 μB, but not stable while the clean core is neutral, so the core itself may hold these carriers", "r²SCAN in the perfect crystal": "not calculated"}, "+2": {"r²SCAN at the core": "4 P at 2.44–2.59 Å, 1.0 μB, but not stable while the clean core is neutral, so the core itself may hold these carriers", "r²SCAN in the perfect crystal": "not calculated"}, "+1": {"r²SCAN at the core": "4 P at 2.49–2.63 Å, 0.0 μB", "r²SCAN in the perfect crystal": "leaves holes in a band"}, "0": {"r²SCAN at the core": "4 P at 2.49–2.58 Å, 1.0 μB", "r²SCAN in the perfect crystal": "leaves holes in a band"}, "−1": {"r²SCAN at the core": "4 P at 2.49–2.55 Å, 0.0 μB", "r²SCAN in the perfect crystal": "4 P at 2.46 Å, 0.0 μB", "binding_eV": {"r²SCAN": 0.64, "HSE06": 0.66}}}, "charge_levels": {"about": "Transitions between the charges that count, in eV above the perfect crystal's valence edge, so with no shallow, hydrogen-like ones. HSE06 has only the charges that r²SCAN makes stable, or nearly so, in or near its gap, at the core or in the crystal. The core's are given only within the window in which the clean core stays neutral, as judged by the clean array's bands and by opening a bond to trap two carriers. Here it's narrowed by a deeper trap, which separate runs found by relaxing a guest's charged form without the guest.", "r²SCAN": {"crystal's_gap": 1.85, "in_the_perfect_crystal": "none found", "window": [0.16, 1.29], "at_the_core": {"+1/−1": 0.39}, "binding_eV_with_the_Fermi_level_at_the_window's_ends": [1.11, 0.64]}, "HSE06": {"crystal's_gap": 2.23, "in_the_perfect_crystal": "none found", "window": [0.4, 1.68], "at_the_core": {"+1/−1": 0.7}, "binding_eV_with_the_Fermi_level_at_the_window's_ends": [1.26, 0.66]}}, "by_place": {"about": "r²SCAN's binding at each unlike place that it relaxed, with the charge −1 there and in the perfect crystal.", "columns": ["x from the core's middle (Å)", "y", "the clean site's volume (% over the crystal's)", "nearest atoms", "binding (eV)"], "rows": [[2.5, 0.6, 6.1, "4 P at 2.49–2.55 Å", 0.64], [0.4, -2.5, 6.3, "4 P at 2.49–2.56 Å", 0.64], [-0.9, 0.5, 8.3, "4 P at 2.49–2.72 Å", 0.41], [-3.0, -2.4, 2.1, "4 P at 2.43–2.57 Å", 0.36], [9.4, -8.9, 0.2, "4 P at 2.46–2.47 Å", 0.02, "between the dislocations"], [-4.3, 0.6, -3.0, "4 P at 2.44–2.50 Å", -0.05]]}, "structures_in_r²SCAN": {"about": "Of the main states. Atoms are given in Å from the guest, with z along the line, and at the core y normal to {111}. The crystal's nearest neighbours are 2.36 Å apart. A Löwdin charge depends on its basis, and suits only a comparison of the two places.", "clean_core": {"period_ang": 7.71, "in_7.71_ang_of_line": {"rings_of_3_4_5_or_7_atoms": {"5": 4, "7": 8}, "atoms_without_their_four_usual_neighbours": {"Ga bonded to 1 Ga and 3 P": 2, "P bonded to 3 Ga and 1 P": 2}}, "shortest_and_longest_bonds_ang": {"Ga–P": [2.3, 2.52], "P–P": [2.3, 2.3], "Ga–Ga": [2.62, 2.62]}, "least_and_greatest_bond_angle_deg": [91, 127]}, "at_the_core": {"ang_from_the_core's_middle": 2.6, "clean_site's_Voronoi_volume_percent_over_the_crystal's": 6.1, "clean_site's_neighbours": {"P": 4}, "electron's_potential_energy_at_the_clean_site_over_the_far_atoms'_eV": -0.2, "nearest_atoms": "4 P at 2.49–2.55 Å", "ang_off_its_site": 0.09, "host_atoms_that_moved_over_0.3_bonds": 0, "Lowdin_charge_e": 1.46, "moment_added_to_the_cell_muB": 0.0, "charge_correction_eV": 0.06, "atoms": ["Mg 0.00 0.00 0.00", "P 1.16 -0.79 2.05", "P 1.37 -0.94 -1.88", "P -0.08 2.38 0.86", "P -2.07 -0.95 -1.15", "Ga -1.22 3.15 -0.96", "Ga -3.57 0.14 0.32", "Ga 0.18 -0.06 -3.64", "Ga 1.27 -3.12 1.69", "P -0.04 2.28 -3.05", "Ga 2.14 3.13 0.63", "Ga 3.48 -0.04 -1.77", "Ga -2.09 -3.24 -0.72", "Ga 3.37 -0.01 2.13", "P -1.99 -0.94 -3.40", "Ga 0.21 -0.02 4.08", "Ga 1.32 -3.23 -2.21", "P -0.99 -3.84 1.37", "P -3.46 2.40 -0.50"]}, "in_the_perfect_crystal": {"nearest_atoms": "4 P at 2.46 Å", "ang_off_its_site": 0.0, "host_atoms_that_moved_over_0.3_bonds": 0, "Lowdin_charge_e": 1.44, "moment_added_to_the_cell_muB": 0.0, "charge_correction_eV": 0.06, "atoms": ["Mg 0.00 0.00 0.00", "P 1.17 -0.82 2.00", "P 1.17 -0.82 -2.00", "P -2.32 -0.82 0.00", "P 0.00 2.46 0.00", "Ga 0.03 -0.02 3.86", "Ga 0.03 -0.02 -3.86", "Ga -3.36 -0.02 1.92", "Ga -3.36 -0.02 -1.92", "Ga -1.10 3.17 1.92", "Ga -1.10 3.17 -1.92", "Ga -2.25 -3.15 0.00", "Ga 2.22 3.17 0.00", "Ga 1.13 -3.15 -1.95", "Ga 3.34 -0.02 -1.95", "Ga 1.13 -3.15 1.95", "Ga 3.34 -0.02 1.95"]}}, "run_times": ["r²SCAN relaxation of the host alone in the dipole's cell, with a search for lower electronic states, in our DFT code (576 atoms): 46 s on one H200.", "a search of a defect's sites and shapes, with the learned potential PET-MAD, 2 runs (576 atoms): 211 to 231 s each on 16 vCPUs (AMD EPYC).", "r²SCAN relaxation of the defect in the dipole's cell, with a search for lower electronic states, in our DFT code, 26 runs (576 atoms): 43 to 105 s each on one H100.", "relaxations with a learned potential, and not DFT, 8 runs (576 atoms): 3 to 8 s each on one shared H100.", "r²SCAN relaxation of the host after the guest has left, in the dipole's cell, with a search for lower electronic states, in our DFT code, 4 runs (576 atoms): 51 to 74 s each on one H100.", "HSE06 single point of the defect in the dipole's cell, with a search for lower electronic states, in our DFT code, 2 runs (576 atoms): 106 to 107 s each on one H100.", "HSE06 single point of the host alone in the dipole's cell, with a search for lower electronic states, in our DFT code (576 atoms): 79 s on one H200.", "r²SCAN relaxation of carriers that the clean core traps, in the dipole's cell, with a search for lower electronic states, in our DFT code, 4 runs (576 atoms): 43 to 82 s each on one H200.", "HSE06 single point of carriers that the clean core traps, in the dipole's cell, with a search for lower electronic states, in our DFT code (576 atoms): 101 s on one H100.", "HSE06 single point of carriers that the clean core traps, in the dipole's cell, with a search for lower electronic states, in our DFT code, 2 runs (576 atoms): 78 to 92 s each on one H200.", "dielectric-dependent r²SCAN hybrid single point of the defect in the dipole's cell, with a search for lower electronic states, in our DFT code (576 atoms): 129 s on one H100.", "dielectric-dependent r²SCAN hybrid single point of the host alone in the dipole's cell, with a search for lower electronic states, in our DFT code (576 atoms): 114 s on one H200.", "r²SCAN relaxation of the host alone in the perfect supercell, with a search for lower electronic states, in our DFT code (576 atoms): 35 s on one H200.", "r²SCAN relaxation of the defect in the perfect supercell, with a search for lower electronic states, in our DFT code, 3 runs (576 atoms): 42 to 76 s each on one H100.", "HSE06 single point of the defect in the perfect supercell, with a search for lower electronic states, in our DFT code (576 atoms): 107 s on one H100.", "HSE06 single point of the host alone in the perfect supercell, with a search for lower electronic states, in our DFT code (576 atoms): 79 s on one H200.", "dielectric-dependent r²SCAN hybrid single point of the defect in the perfect supercell, with a search for lower electronic states, in our DFT code (576 atoms): 123 s on one H100.", "dielectric-dependent r²SCAN hybrid single point of the host alone in the perfect supercell, with a search for lower electronic states, in our DFT code (576 atoms): 112 s on one H200."]}